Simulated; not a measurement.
{"formula": "Fr2(O2)F6", "space_group": "P1", "property": "refractive index and optical absorption", "method": {"name": "r²SCAN by independent particles, moved to HSE06's gap, without excitons, local fields, phonons or spin–orbit coupling", "program": "dft", "known_error": "In our tests on 54 crystals with direct gaps over 1.2 eV, it missed the refractive index measured below the gap by 3% on average, while Abbe numbers were about a quarter too high, and absorption near the edge was often only half the measured."}, "notes": ["Local fields, which are strong in a molecule or a molecular ion, would lower the index most along its bonds, and can halve the birefringence.", "The onsets share the error of HSE06's gap. In our tests on 150 semiconductors to which it gave 1 to 4 eV, HSE06 missed the measured gap by 0.3 eV on average, and was up to about 1 eV too narrow in ionic ones.", "Coordinates of k are in the reciprocal axes of the conventional cell.", "The remaining notes are on the crystal's structure and ground state.", "Nearly all the compounds of Fr from which the hull is built are copies of like elements' compounds, so a missing competing phase is likelier than usual.", "DFT overbinds the F₃⁻ ion. In our test of the free ion, F⁻ and F₂ bind by 1.03 eV in CCSD(T), but by 1.76 in r²SCAN and 1.24 in HSE06. So a crystal that holds it can seem more stable than it is, by about that difference for each ion. In our tests on three salts of Br₃⁻ and I₃⁻, which are measured from the solid halogens, r²SCAN and HSE06 differed by under 0.1 eV, against 0.6 to 0.7 for those of F₃⁻.", "The gap of a halide in r²SCAN is typically 25 to 35% too narrow, by our tests."], "values": {"refractive_index_at_long_wavelengths": 1.82, "electronic_permittivity": 3.31, "refractive_index_at_589_nm": 1.98, "refractive_index_at_589_nm_by_polarisation": {"at 3° from a": 1.51, "at 25° from c": 2.06, "at 53° from b": 2.29}, "birefringence_at_long_wavelengths": 0.601, "birefringence_at_589_nm": 0.787, "abbe_number": 5.1, "onset_of_direct_absorption_at_1_per_μm_eV": 2.91, "onset_above_band_gap_eV": 0.0, "onset_of_direct_absorption_at_10_per_μm_eV": 3.02, "direct_absorption_at_589_nm_per_μm": 0, "efficiency_of_an_ideal_solar_cell_0.5_μm_thick_by_direct_absorption_percent": 5.7}, "structure": {"cell": {"a": 5.74, "b": 6.537, "c": 6.438, "alpha": 61.58, "beta": 88.75, "gamma": 90.19}, "sites": [["Fr", "1a", 0, 0, 0], ["Fr", "1a", 0.4803, 0.3099, 0.386], ["O", "1a", 0.8066, 0.6185, 0.7467], ["O", "1a", 0.944, 0.6944, 0.592], ["F", "1a", 0.4601, 0.7366, 0.4907], ["F", "1a", 0.4877, 0.9402, 0.2105], ["F", "1a", 0.5066, 0.1694, 0.9136], ["F", "1a", 0.9389, 0.4958, 0.0121], ["F", "1a", 0.9778, 0.0161, 0.5051], ["F", "1a", 0.9844, 0.4639, 0.497]], "relaxed_in": "r²SCAN", "starting_structure": "a guess, made by putting other elements into another crystal's structure, with its cell estimated from like compounds, by learned potentials and a fit to DFT's volumes"}, "ground_state": {"method": "r²SCAN", "program": "dft", "energy_above_hull_meV_per_atom": 19, "magnetic_order": "none"}, "notes_on_the_results": {"notes": ["Every transition is moved up by 1.00 eV, which makes the least direct gap 2.90 eV, as in HSE06. That is also its band gap.", "The transition across r²SCAN's least direct gap, at the zone-boundary point k = (0, 0.5, 0), is weak: its Kane energy 2|p|²/m is 0.18 eV, as a mean over polarisations. No transition at that point up to 3.0 eV higher has a mean Kane energy of 1 eV.", "Some polarisation reaches 1 per μm at 2.90 eV, and at 3.30 eV all of them do, a spread of 0.40 eV. The first polarisation lies at 14° from b and the last along a, 84° apart.", "Up to 10 eV, the mean ε₂, smoothed by 0.1 eV, has 5 peaks, of which the lowest in energy and the most prominent are 4.3 at 3.2 eV, 5.6 at 4.1 eV, 5.9 at 4.4 eV and 2.3 at 5.3 eV.", "Sunlight (AM1.5G) offers 2.4 mA/cm² above the band gap of 2.90 eV, of which a film 500 nm thick on a mirror, with no reflection at its front, absorbs 2.4. With only the radiative loss of a perfect absorber with that gap, a film's efficiency would be 5.7%."]}, "run_times": {"this_property": ["HSE06 single point with band energies (10 atoms, 48 k-points, bands at 5 k-points): 25 s on 16 vCPUs (Intel Xeon).", "r²SCAN single point with independent-particle optics, 2 runs (10 atoms, 96 k-points): 38 s (1 k-point for the optics, 17 empty bands) and 7.7 min (41 empty bands, k·p interpolation between the k-points) on 4 vCPUs (AMD EPYC).", "Together these used 40 vCPU-minutes."]}}